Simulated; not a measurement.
{"formula": "Ta2Ni", "space_group": "I4/mcm", "property": "relaxed structure and formation energy", "method": {"name": "r²SCAN", "program": "our DFT code", "known_error": "On alloys and other crystals with few anions or none in our tests, it missed measured formation enthalpies by 0.05 eV per atom and volumes by 1.5% on average."}, "notes": ["A learned potential took the relaxation's first steps, and DFT finished it. No distortion of lower symmetry was looked for, except any that an order of spins or orbitals brings, so the crystal may be unstable against one.", "The values with spin–orbit coupling rest on a further run, with no atom moved. All the others leave it out. In our tests on six compounds, our DFT code and VASP differed by 0.01 eV per atom on average in the coupling's effect on the formation energy.", "The hull is built from a list of measured and predicted phases of these elements, in the same method. Most of those were relaxed by a learned potential and then loosely by DFT, which in a few left the potential's cell as it was.", "In our tests the cohesive energies of 22 transition metals missed by 0.4 eV per atom on average, and a compound carries its elements' errors in proportion.", "The states at the Fermi level are averaged over about 0.1 eV.", "The formation energy is relative to bcc Ta and ferromagnetic fcc Ni."], "values": {"formation_energy_eV_per_atom": -0.253, "energy_above_hull_meV_per_atom": 0, "cohesive_energy_eV_per_atom": 7.11, "band_gap_eV": 0.0, "states_at_fermi_level_per_eV_per_atom": 0.85, "unenhanced_sommerfeld_coefficient_mJ_per_K2_per_mol_of_atoms": 2.0, "density_g_per_cm3": 15.06, "volume_Å3_per_atom": 15.45, "magnetic_order": "none", "formation_energy_with_spin_orbit_eV_per_atom": -0.263, "band_gap_with_spin_orbit_eV": 0.0, "states_at_fermi_level_with_spin_orbit_per_eV_per_atom": 0.88, "dimensions_of_bonding": 3, "is_polar": false, "nearest_neighbours_Å": {"Ni–Ni": 2.42, "Ta–Ni": 2.62}, "neighbours": {"Ta": "4 Ni at 2.62 Å and 11 Ta at 2.78 to 3.29 Å", "Ni": "2 Ni at 2.42 Å and 8 Ta at 2.62 Å"}, "lowest_mixture_of_other_formulas": [{"formula": "Ta7Ni6", "space_group": "R-3m", "share_of_atoms": 0.722, "formation_energy_eV_per_atom": -0.266, "structure_is_by_analogy": true}, {"formula": "Ta", "space_group": "P-42_1m", "share_of_atoms": 0.278, "formation_energy_eV_per_atom": -0.01, "lies_below_the_elements_reference": true, "structure_is_from": "the Materials Project"}], "energy_above_that_mixture_meV_per_atom": -58}, "measured": ["Measured at an unlisted temperature: a = 6.197 Å and c = 4.860 Å (Havinga et al., Journal of the Less-Common Metals 27, 169, 1972; COD 1524530). The relaxed volume is 0.6% smaller. In the measured cell, the relaxed fractional coordinates put every atom within 0.01 Å of its measured place.", "Measured: band gap 0 eV (C16, a metal, no gap).", "Measured: volume 15.69 Å³/atom (diffraction)."], "structure": {"cell": {"a": 6.19, "c": 4.84}, "sites": [["Ta", "8h", 0.1591, 0.6591, 0], ["Ni", "4a", 0, 0, 0.25]], "relaxed_in": "r²SCAN", "before_relaxation": {"source": "a measured one from the Crystallography Open Database", "space_group": "I4/mcm", "cell": {"a": 6.197, "c": 4.86}, "sites": [["Ta", "8h", 0.1588, 0.6588, 0], ["Ni", "4a", 0, 0, 0.25]]}}, "notes_on_the_results": {"notes": ["Learned potentials relaxed some other structures of this formula and put them higher, and DFT didn't calculate them. The nearest is in space group P6_3/mcm, and is estimated to lie about 395 meV per atom higher.", "The relaxed crystal is itself among the listed phases, one from the Materials Project, and the Materials Project or the COD lists a sample in its space group.", "No lower state came from starting with parallel or opposed spins."]}, "run_times": {"relaxation_and_ground_state": ["Our DFT code, r²SCAN single point, 16 runs: from 6 s (6 atoms, 320 k-points, light settings) to 93 s (12 atoms, 160 k-points, spin-polarised, light settings) on 4 vCPUs (AMD EPYC), summing to 9.2 min.", "Our DFT code, r²SCAN relaxation (6 atoms, 8×8×8 k-mesh, 6 steps): 26 s on 4 vCPUs (AMD EPYC).", "Our DFT code, r²SCAN single point with band energies (6 atoms, 8×8×8 k-mesh, bands at 248 k-points): 12 s on 4 vCPUs (AMD EPYC).", "Our DFT code, r²SCAN single point with density of states (6 atoms, 6×6×6 k-mesh, 12×12×12 k-mesh for the density of states): 6 s on 4 vCPUs (AMD EPYC).", "Our DFT code, r²SCAN+SOC single point with density of states (6 atoms, 6×6×6 k-mesh, 12×12×12 k-mesh for the density of states): 25 s on 16 vCPUs (AMD EPYC).", "Together these used 46 vCPU-minutes."]}}